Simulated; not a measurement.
{"material": "amorphous La₅₈Hf₄₂ oxynitride with 30% N", "nominal_atomic_percent": {"Hf": 16.89, "La": 23.32, "N": 17.94, "O": 41.85}, "how_its_cells_were_made": "The learned potential PET-MAD-S 1.6 cooled 6 melts of about 100 atoms (starting temperature 4400 to 4500 K) at 98 to 99 K/ps, with its pressure corrected to DFT's, to 45% of their starting temperature, and then to 300 K in a few ps. VASP, in r²SCAN+rVV10 without spin, then relaxed each glass's atoms and volume at 0 K. Springs kept the hot anions from pairing. So fast a quench leaves more disorder than a real glass has, and the composition may really crystallise or unmix.", "cell": "Number 5 of 6. One cell's values scatter about the glass's.", "atoms_in_the_cell": {"Hf": 17, "La": 24, "N": 18, "O": 43}, "structure": {"method": "A learned potential's quench, last relaxed in r²SCAN+rVV10 by our DFT code.", "cubic_cell_side_angstrom": 11.772, "positions_angstrom": {"Hf": [[6.48, 0.39, 7.33], [10.6, 3.92, 4.69], [8.7, 6.81, 9.59], [0.04, 0.93, 8.5], [0.76, 1.4, 4.55], [8.82, 2.08, 6.4], [1.67, 6.15, 1.3], [9.71, 7.43, 6.51], [10.43, 5.84, 0.29], [2.69, 4.03, 4.54], [9.16, 10.38, 7.7], [6.94, 7.18, 0.99], [7.84, 4.01, 0.01], [2.77, 1.32, 2.12], [4.85, 6.67, 10.54], [0.81, 10.08, 2.48], [8.55, 2.33, 2.6]], "La": [[9.46, 11.08, 4.26], [3.42, 9.1, 0.64], [6.41, 10.7, 1.9], [10.86, 4.2, 8.59], [6.31, 7.71, 7.15], [7.88, 5.52, 3.8], [9.7, 9.21, 0.79], [4.17, 7.25, 3.77], [4.8, 4.32, 1.59], [0.22, 7.26, 4.07], [6.62, 9.73, 10.3], [2.75, 6.39, 7.03], [3.45, 10.12, 8.64], [1.31, 11.59, 11.19], [11.5, 2.72, 0.84], [5.75, 2.09, 4.33], [4.77, 1.33, 10.96], [8.93, 0.96, 10.51], [0.59, 10.07, 6.47], [3.51, 10.79, 4.62], [2.35, 4.32, 10.07], [2.97, 1.85, 7.42], [0.27, 7.97, 9.33], [6.03, 3.99, 8.71]], "N": [[5.45, 8.17, 0.13], [8.54, 8.45, 8.16], [10.59, 7.47, 10.98], [8.31, 11.76, 6.28], [1.86, 8.11, 2.31], [9.12, 2.37, 0.63], [0.72, 3.52, 4.82], [2.56, 11.14, 1.81], [7.68, 0.53, 3.12], [0.78, 11.0, 4.31], [2.86, 1.72, 4.27], [6.16, 5.35, 11.49], [6.86, 2.32, 7.09], [3.16, 6.29, 11.68], [10.97, 10.74, 8.5], [1.97, 0.22, 8.95], [2.89, 9.39, 6.45], [9.28, 4.86, 10.52]], "O": [[2.27, 6.1, 4.77], [5.05, 0.3, 5.89], [6.89, 2.61, 10.57], [5.01, 8.3, 9.11], [4.76, 1.79, 1.85], [4.99, 10.94, 11.59], [10.2, 5.96, 4.81], [0.5, 4.85, 11.74], [4.08, 2.82, 9.32], [5.98, 6.29, 2.59], [4.79, 6.76, 5.85], [9.89, 9.42, 5.95], [3.19, 4.04, 6.48], [0.75, 0.93, 6.56], [7.93, 6.99, 5.62], [2.44, 2.03, 0.19], [8.05, 3.23, 4.58], [1.02, 2.9, 8.6], [4.13, 5.56, 8.95], [10.14, 3.7, 2.75], [7.74, 8.74, 2.08], [2.54, 4.78, 2.41], [7.99, 7.95, 11.1], [7.02, 6.12, 8.71], [11.47, 6.31, 1.98], [2.0, 9.32, 10.4], [10.78, 9.17, 3.01], [0.69, 1.53, 2.46], [10.14, 6.38, 8.18], [5.11, 0.05, 8.82], [10.26, 1.65, 4.71], [11.34, 1.32, 10.57], [8.12, 10.86, 0.02], [8.61, 5.83, 1.31], [7.08, 3.59, 2.05], [0.07, 7.71, 6.53], [1.14, 5.88, 8.81], [4.8, 9.47, 3.26], [7.75, 11.31, 8.88], [9.88, 1.84, 8.2], [11.52, 10.67, 0.87], [9.82, 3.87, 6.56], [4.73, 4.09, 3.94]]}}, "density": {"method": "The volume that VASP's r²SCAN+rVV10 gave after the learned potential's quench.", "known_error": "It was 4% from the measured density (root mean square) in 45 oxide glasses and dense films.", "g_per_cm3": 7.44}, "thermal_conductivity": {"method": "Calculated by the harmonic theory of Allen and Feldman, in r²SCAN+rVV10 without spin, by our plane-wave PAW DFT code. That relaxed the cell's atoms again at its volume, to 0.003 eV/Å, and found its force constants by perturbation theory, at 500 eV and Γ. They were interpolated to 4×4×4 wavevectors, with the long-ranged forces of the Born charges. A mode's diffusivity sums its couplings to the others by the heat flux, and we gave that sum's delta function a Gaussian's standard deviation of 0.87 meV, which is four spacings of the lower half of the modes. The modes have Bose–Einstein statistics, and the structure is frozen at every temperature. Anharmonicity, the long free paths of sound waves, any electrons' heat and a film's interfaces are left out.", "known_error": "It usually reads low, and it failed its check on films. For about 55 bulk oxide glasses at room temperature, it gave a median 0.8 of the measured value, and 0.65 to 1.1 for eight in ten. About a quarter of those were measured as diffusivities, which we multiplied by our own heat capacities. For 19 oxide and nitride films the median was 0.8 too, but that range was 0.5 to 1.6, and it predicted the changes between one laboratory's films no better than assuming none. In–Zn and In–Ga–Zn oxides read 0.45 to 0.75, and no oxide of Hf or Zr could be checked. Other temperatures are nearly unchecked, and the cold values can be much lower still, as Si₃N₄'s was at 100 K.", "at_300_k_w_per_m_k": 0.738, "along_x_y_and_z_at_300_k_w_per_m_k": [0.757, 0.722, 0.734], "by_temperature_w_per_m_k": {"100 K": 0.413, "150 K": 0.543, "200 K": 0.633, "250 K": 0.695, "300 K": 0.738, "400 K": 0.788, "500 K": 0.815, "600 K": 0.831}}, "dielectric_response": {"method": "Perturbation theory in r²SCAN+rVV10 by our DFT code, on a shifted 2×2×2 mesh, with the ions' part from the harmonic modes at Γ. One soft mode can dominate that part in a cell.", "known_error": "These weren't themselves checked against measurements. In 356 oxide cells both constants were a median 2% above those of a method in VASP, whose static constant erred by about 25% against measured oxides. That one was 1.6 to 1.8 times too high for five of nine films with much La or Zr, and only 0.4 to 0.6 of the four highest measured constants, those of Nb₂O₅, SrTa₂O₆, LaLuO₃ and a bismuth borate.", "electronic_dielectric_constant": 5.11, "static_dielectric_constant": 27.5, "mean_born_charges_e": {"Hf": 4.5, "La": 4.15, "N": -3.26, "O": -2.73}}, "run_times": ["r²SCAN+rVV10 relaxation, perturbation theory with a field and Allen–Feldman sums in our DFT code (102 atoms): 990 s on 16 vCPUs (AMD EPYC)."]}